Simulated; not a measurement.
{"formula": "Na2BaCeBr8", "space_group": "P2/m", "property": "orbital make-up of the electronic states", "method": {"name": "r²SCAN+rVV10, with Löwdin's projections of the states", "program": "our DFT code", "known_error": "In our tests on 61 crystals, our DFT code and VASP agreed within 0.05 eV on a centre and 1 point on a share nine times in ten, but another choice of orbitals often changes a share by 10 to 60% of itself, and typically moves a centre by 0.1 eV, or by 0.3 for an early metal's d and 0.7 for a metal's p."}, "notes": ["Our DFT code projects the states on free atoms' orbitals, made orthogonal by Löwdin's method, and our own script averages over energy, so counts and shares are approximate.", "A shell's centre is the mean energy of the middle 80% of its filled states, over all its element's atoms, and its marks are the means around their 10% and 90% points. Its count includes its share of the bonds, so a formally empty shell has one too.", "Energies are from the valence-band top, and states are counted down to −12 eV, or −17 for Ba 5p, Ce 5d and Br 4p. A shell may have gaps between its marks, so its centre is a mean and needn't be a level. Weight in a distant band can pull a mark far out, and the centre too.", "The shares of the highest filled and the lowest empty state are means over any states that are degenerate with them. Those within 0.3 eV can differ, since a flatter band nearby can outweigh that state.", "The rest of the states lies in shells that aren't named, such as most elements' outer s, or in no orbital, as between the atoms. Most metals' empty p shells aren't projected on, so their neighbours' counts and shares take in part of that weight.", "The empty d shell of Ba is projected on for the shares, and not for the counts.", "The d shells of Ba and Ce are wide enough to take in part of the neighbours' states, so their weight in the filled states can be too high.", "These states are calculated without spin–orbit coupling, which would split Ba 5p, Br 4p and Ce 4f.", "The remaining notes are on the crystal's structure and ground state.", "r²SCAN leaves the 4f electron of trivalent Ce at the Fermi level, which can make an insulator a metal. A partly filled 4f shell has several states in r²SCAN, and a calculation can end in one that is up to 0.1 eV per atom above the lowest."], "caution": "The crystal's structure or ground state is in some doubt; see the notes after the results.", "values": {"filled_shells": {"Ba 5p": {"electrons_per_atom": 6.0, "centre_eV": -11.7, "lower_mark_eV": -12.4, "upper_mark_eV": -11.4}, "Ce 5d": {"electrons_per_atom": 2.0, "centre_eV": null, "lower_mark_eV": null, "upper_mark_eV": -2.1}, "Ce 4f": {"electrons_per_atom": 1.0, "centre_eV": -1.71, "lower_mark_eV": -2.3, "upper_mark_eV": -1.1}, "Br 4p": {"electrons_per_atom": 5.5, "centre_eV": -1.82, "lower_mark_eV": -3.0, "upper_mark_eV": -0.7}}, "shares_within_0.3_eV_of_the_valence_band_top_percent": {"Br 4p": 96, "Ba 5d": 2, "the rest": 2}, "shares_within_0.3_eV_of_the_conduction_band_bottom_percent": {"Ce 4f": 96, "Br 4p": 4}, "shares_of_the_highest_filled_state_percent": {"Br 4p": 98, "the rest": 2}, "shares_of_the_lowest_empty_state_percent": {"Ce 4f": 100}}, "structure": {"cell": {"a": 6.721, "b": 9.197, "c": 6.803, "beta": 90.79}, "sites": [["Na", "2i", 0, 0.2404, 0], ["Ba", "1g", 0.5, 0, 0.5], ["Ce", "1h", 0.5, 0.5, 0.5], ["Br", "2m", 0.2382, 0, 0.1261], ["Br", "2n", 0.2552, 0.5, 0.1674], ["Br", "4o", 0.2546, 0.2838, 0.6529]], "relaxed_in": "r²SCAN+rVV10", "starting_structure": "a calculated one from the Alexandria database"}, "ground_state": {"method": "r²SCAN+rVV10", "program": "our DFT code", "energy_above_hull_meV_per_atom": 78, "magnetic_order": "none"}, "notes_on_the_results": {"notes": ["Part of Ce 5d lies far down, among the s bands, which pull its lower mark down to −14.3 eV, and can pull its centre too, which comes out at −3.98 eV, so neither is given as a value.", "The highest energy at which Ba 5p holds most of the states is −11.37 eV, and the next band begins 7.95 eV above that.", "The remaining notes are on the crystal's structure and ground state.", "In r²SCAN+rVV10, a gap as narrow as this crystal's is often half the real one, or less.", "Its Ce comes out tetravalent, with no moment, which is doubtful in a compound without N, O, F or Cl: in our tests Ce was trivalent in all 30 such compounds that had a gap and a measured structure, though most of their formulas ask for that. So the real crystal, if it exists, may have moments on Ce, and then a narrower gap or none, whatever the method's usual error."]}, "run_times": {"this_property": ["Our DFT code, r²SCAN+rVV10 single point with density of states, 2 runs (12 atoms, 100 k-points, 432-point k-mesh for the density of states): 68 to 91 s each on 16 vCPUs (Intel Xeon).", "Of these, the runs added for the analysis of the shells (methods run: r²SCAN+rVV10) used 18 vCPU-minutes.", "Of these, the runs added for the analysis of the band edges (methods run: r²SCAN+rVV10) used 24 vCPU-minutes.", "A calculation may also rest on runs that weren't added for it."]}}